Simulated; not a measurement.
{"formula": "KNaOsO4", "space_group": "I-4", "property": "band gap", "method": {"name": "HSE06, without phonons or spin–orbit coupling, but for the values that name the coupling", "program": "dft", "known_error": "In our tests on 13 compounds of Ru, Rh or Os without moments, to which it gave under 2.3 eV, HSE06's gap was always wider than the measured one, by 0.35 eV on average."}, "notes": ["If this gap lies between the filled and the empty d levels of Os, excitations within that shell can absorb light far below it.", "The change that spin–orbit coupling makes to the gap is from HSE06 made self-consistent with it.", "Coordinates of k are in the reciprocal axes of the conventional cell."], "structure": {"cell": {"a": 6.008, "c": 7.464}, "sites": [["K", "2a", 0, 0, 0], ["Na", "2b", 0, 0, 0.5], ["Os", "2c", 0, 0.5, 0.25], ["O", "8g", 0.1595, 0.2688, 0.3233]], "relaxed_in": "r²SCAN", "starting_structure": "a calculated one from the Alexandria database"}, "values": {"band_gap_eV": 2.56, "gap_type": "indirect", "valence_top_at": "Γ", "conduction_bottom_at": "zone-boundary point k = (0, 0, 1)", "least_direct_gap_eV": 2.78, "least_direct_gap_at": "Γ", "band_gap_with_spin_orbit_eV": 2.54, "least_direct_gap_with_spin_orbit_eV": 2.71}, "ground_state": {"method": "r²SCAN", "program": "dft", "energy_above_hull_meV_per_atom": 98, "band_gap_eV": 1.47, "band_gap_with_spin_orbit_eV": 1.43, "magnetic_order": "none"}, "run_times": {"this_property": ["HSE06 single point with band energies, 2 runs (7 atoms): 11 s (3×3×3 k-mesh, bands at 2 k-points) and 15 s (5×5×5 k-mesh, bands at 5 k-points) on 16 vCPUs.", "HSE06+SOC single point with band energies (7 atoms, 3×3×3 k-mesh, bands at 2 k-points): 34 s on 16 vCPUs (Intel Xeon).", "Together these used 16 vCPU-minutes."]}}